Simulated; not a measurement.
{"formula": "CoSb2O3Br2", "space_group": "P-1", "property": "Mössbauer parameters", "of": {"nucleus": "121Sb"}, "method": {"name": "r²SCAN+rVV10", "program": "dft", "known_error": "In our tests its isomer shifts missed 16 measured ones by 0.5 mm/s on average, and its quadrupole couplings missed 83 measured ones of various elements, three of them Sb's, by 10% in the median."}, "notes": ["The hyperfine field rests on the calculated magnetic order, leaves out its orbital and dipolar parts, and isn't given as a value. At Sb in Pd₂MnSb it was 15% too large (Phys. Rev. C 13, OSTI 7362589).", "The isomer shift is against InSb, from the density at the nucleus by a straight line that is fitted to the measured shifts of 16 sites. In our tests that line put InSb itself at +0.47 mm/s, and not at zero. How well it ranks similar crystals hasn't been tested.", "Spin–orbit coupling is left out, which can move the gradients at and beside Sb. In our tests it moved some heavy elements' by next to nothing, and Bi's in Bi₂Se₃ by over half.", "The gradients are those of the magnetic state, whose order, uneven filling of the orbitals or slight distortion can give a site a gradient or an asymmetry that the structure's symmetry forbids.", "The remaining notes are on the crystal's structure and ground state.", "In our tests on oxides, the gap in r²SCAN with a U missed measured ones by 0.5 eV on average, and was about as often too wide as too narrow.", "r²SCAN+U+rVV10 can choose the wrong magnetic order, or give one to a crystal that really has none."], "caution": "The crystal's structure or ground state is in some doubt; see the notes after the results.", "structure": {"cell": {"a": 5.28, "b": 8.001, "c": 7.845, "alpha": 88.71, "beta": 80.69, "gamma": 82.48}, "sites": [["Co", "2i", 0.0225, 0.288, 0.4846], ["Sb", "2i", 0.3988, 0.9735, 0.7002], ["Sb", "2i", 0.4284, 0.5273, 0.7086], ["O", "2i", 0.2653, 0.471, 0.4866], ["O", "2i", 0.2767, 0.7589, 0.6386], ["O", "2i", 0.2847, 0.0837, 0.4834], ["Br", "2i", 0.1519, 0.7809, 0.2055], ["Br", "2i", 0.2485, 0.297, 0.1309]], "relaxed_in": "r²SCAN+U+rVV10 (U = 2.3 eV on Co)", "starting_structure": "a calculated one from the Materials Project"}, "values": {"sites": {"Sb1": {"isomer_shift_mm_per_s": -4.55, "quadrupole_coupling_mm_per_s": 16.38, "Vzz_1e21_V_per_m2": -37.4, "asymmetry": 0.18, "Vzz_axis": "at 56° to its shortest bond (to O)", "contact_hyperfine_field_T": null}, "Sb2": {"isomer_shift_mm_per_s": -4.98, "quadrupole_coupling_mm_per_s": 14.64, "Vzz_1e21_V_per_m2": -33.4, "asymmetry": 0.09, "Vzz_axis": "at 51° to its shortest bond (to O)", "contact_hyperfine_field_T": null}}, "mean_isomer_shift_mm_per_s": -4.76}, "ground_state": {"method": "r²SCAN+U+rVV10", "program": "dft", "energy_above_hull_meV_per_atom": 0, "magnetic_order": "antiferromagnetic"}, "notes_on_the_results": {"notes": ["The parameters are for atoms at rest. Velocities are for the γ ray of 37.13 keV. They are calculated without the U, on the structure and in the magnetic order that r²SCAN+U+rVV10 gave. The coupling is eQVzz, for the ground level's tabulated quadrupole moment Q of −543 mb (Stone, IAEA, INDC(NDS)-0833, 2021). A site's number counts its element's sites in the structure's order.", "At Sb1 the calculation gives a contact hyperfine field of size 1.5 T.", "At Sb2 the calculation gives a contact hyperfine field of size 1.9 T.", "By Löwdin's projections, Sb1's valence shell holds 1.75 s and 1.91 p electrons, of which the p orbital along the axis of Vzz holds 0.83 electrons, and the two across it 0.54 each on average; Sb2's valence shell holds 1.77 s and 1.95 p electrons, of which the p orbital along the axis of Vzz holds 0.82 electrons, and the two across it 0.57 each on average. These counts move charge from anions to cations, so they compare only between sites with like neighbours, and to about 0.03 electron. In our tests such counts followed large changes of a gradient, but not always those of about 10%. In a few test crystals an s electron was worth about −19 mm/s of shift, and a p electron +1.", "The remaining notes are on the crystal's structure and ground state.", "The electrons with a U may settle in several states, and this is the lowest that a search found in this cell."]}, "run_times": {"this_property": ["r²SCAN+rVV10 single point, 3 runs (32 atoms, spin-polarised): from 78 s (18 k-points) to 3.1 min (72 k-points) on 16 vCPUs (AMD EPYC), summing to 7.0 min.", "r²SCAN+rVV10 single point with electric field gradients (32 atoms, 72 k-points, spin-polarised): 1.8 min on 16 vCPUs (AMD EPYC).", "Together these used 2.3 vCPU-hours."]}}